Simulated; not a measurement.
{"formula": "Al2Se3", "space_group": "Cc", "property": "point defect", "of": {"defect": "interstitial H"}, "method": {"name": "HSE06 supercell at one k-point, with the atoms held where r²SCAN left them after a search in PBEsol, and corrected for its size", "program": "VASP 6.6.1, with our DFT code for the band gap and the permittivities, and pydefect 0.10.1 for the correction", "known_error": "Hydrogen's levels were 0.09 eV from measured ones on average in eight semiconductors."}, "notes": ["Charges from +1 to −1 were calculated, in a supercell of 50 atoms whose images lie 10.2 Å apart. There, at one mean-value k-point, away from Γ, VASP relaxed twelve defect structures with PBEsol, and then, with r²SCAN, the best at each charge that the defect held. A relaxation stops, often at its first step in the second functional, once it is predicted to gain under 4 meV more in the first or 8 meV in the second, and that gain is counted. One that runs out of steps may have up to 50 meV left. The size correction (after Kumagai and Oba) uses a static permittivity of 7.2 to 10.3 by axis.", "Only its likeliest places were calculated, so a lower one may have been missed. Only the nearest neighbours are listed, so longer bonds may be left out.", "The remaining notes are on the crystal's structure and ground state.", "The gap in r²SCAN is typically 20 to 30% too narrow, by our tests."], "caution": "Some of these results are doubtful; see the notes after them.", "structure": {"cell": {"a": 11.824, "b": 6.78, "c": 7.392, "beta": 121.09}, "sites": [["Al", "4a", 0, 0.0657, 0], ["Al", "4a", 0.1589, 0.4035, 0.4879], ["Se", "4a", 0.0292, 0.4139, 0.1035], ["Se", "4a", 0.2021, 0.0889, 0.6288], ["Se", "4a", 0.3628, 0.4112, 0.1152]], "relaxed_in": "r²SCAN", "starting_structure": "a measured one from the Crystallography Open Database"}, "values": {"host_band_gap_eV": 2.89, "stable_charges": [1, -1], "transition_levels": [{"charges": "+1/-1", "above_valence_band_eV": 1.44, "below_conduction_band_eV": 1.45}]}, "ground_state": {"method": "r²SCAN", "program": "our DFT code", "energy_above_hull_meV_per_atom": 0, "magnetic_order": "none"}, "notes_on_the_results": {"notes": ["VASP then ran HSE06 on four of the defect's structures and on the perfect cell, with the atoms held. Those are the states that were stable in r²SCAN or might become so, and the hybrid hasn't tested any other charge. The valence-band top is the perfect cell's highest level, moved by r²SCAN's step from its k-point to the true top, and the gap of 2.9 eV is HSE06's by our DFT code.", "As the Fermi level rises through the gap, the defect's charge goes from +1 to −1. (+1/−1) lies 1.44 eV above the valence-band top and 1.45 eV below the conduction-band bottom. It takes more than one electron at once (negative U), and there the charge 0 lies 1.16 eV higher.", "Counting from the valence-band top, the study from r²SCAN's energies, in the same gap, has (+1/−1) at 1.37 eV.", "At a charge of +1, it has 1 Se at 1.51 Å. At a charge of −1, it has 2 Al at 1.74 Å.", "At a charge of −1 at least one starting structure didn't settle, or rearranged the whole cell, and is left out.", "HSE06 often makes so wide a gap too narrow, by a few tenths of an eV or, in the widest, by over 2 eV, so levels may lie further from one edge or both than is given, and one just inside the true gap may be missed."]}, "run_times": {"this_property": ["Our DFT code, r²SCAN single point (10 atoms, 36 k-points): 8 s on 4 vCPUs (AMD EPYC).", "Our DFT code, HSE06 single point with band energies (10 atoms, 36 k-points, bands at 5 k-points): 94 s on 16 vCPUs (AMD EPYC).", "Our DFT code, r²SCAN single point with band energies (10 atoms, 75 k-points, bands at 4 k-points): 13 s on 4 vCPUs (AMD EPYC).", "Our DFT code, r²SCAN DFPT Γ-point phonons, permittivity and Born charges with their ground state (10 atoms, 60 k-points, further k-points of its own for the field's response): 46 s on 16 vCPUs (AMD EPYC).", "pydefect, finite-size charge corrections, 23 runs: 2 to 3 s each on 4 vCPUs (AMD EPYC), summing to 58 s.", "Its runs, timed or not, include those on the perfect crystal, and the semilocal search for the defect's structures."]}}